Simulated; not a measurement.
{"material": "amorphous TeO₂", "defect": "interstitial Na", "method": "These results are calculated by density functional theory, in the hybrid HSE06 unless a key names another functional. The film is modelled by 6 periodic cells, with no surface, which were chosen from 8 for a low energy and a wide gap. First the learned potential PET-MAD-S 1.6 quenched them from the melt at about 50 K/ps, with springs to keep hot anions from pairing. r²SCAN then aged each by keeping whichever of over 100 local disturbances lowered it, and r²SCAN+rVV10 relaxed it to zero stress. Plain r²SCAN then relaxed its atoms once more. Each site is a random hollow of a cell. The film only relaxes about the defect, and isn't melted or annealed with it, so an impurity that was there during growth may be bonded otherwise. The search can move the defect by a bond or more, and to another place at each charge. Our plane-wave PAW DFT code relaxed each charge at fixed volume and spin, first in r²SCAN (500 eV) from distorted starts and from the neighbouring charges' structures, and then in HSE06 (450 eV) from the best of those, at Γ. Spin–orbit coupling and zero-point motion are left out. Charged cells have Kumagai and Oba's correction, and vertical levels that of Gake et al., both in our own code, with the film's dielectric constants from perturbation theory in r²SCAN, at Γ in one to three of its cells.", "known_error": "In our tests, mostly on vacancies, H and main-group guests in oxides and nitrides, a site's thermodynamic level in HSE06 moved by 0.05 eV in VASP at the same structures (root mean square), by 0.2 in a cell four times as large, and by 0.2 with 60% more starts, which moved a mean of six sites by 0.1. Most hardly moved, and a few by 1 eV or more. Those starts moved HSE06's vertical levels by 0.4 eV, and formation energies in both HSE06 and r²SCAN by 0.2, apart from two sites in Si₃N₄. Where we compared them, HSE06's gaps of such cells lay from about 1.5 eV under measured ones (SiO₂ and AlN) to about 1 over (Nb₂O₅), so whether a level near an edge is in a real film's gap isn't settled.", "check_against_measurements": "In HSE06, eleven vertical levels in amorphous oxides were 0.9 eV from measured absorption, photoemission and detrapping energies (root mean square), which misses our bar of 0.6, though an absorption also has the attraction that these leave out. The error in a change was 1.2 eV, against 2.1 for predicting none. HSE06's thermodynamic levels in two silicate glasses failed against redox potentials in melts: under 80% of pairs were in order, and changes were worse than predicting none. A melt compensates each charge and these cells don't, and the errors follow the defect's charge, by about 1 eV for each unit.", "definitions": "A level is the Fermi level at which two relaxed charges are equal in energy, whatever barrier lies between them. A vertical level keeps the atoms of its first charge, and has no attraction between electron and hole. Each method's edges are its own highest filled and lowest empty levels of the same cell with nothing added. They can be tail states, and they and the film's own traps can lie on the miscoordinated atoms that a fast quench leaves. U is the level at which a charge gains an electron less that at which it loses one. It is given only at sites where every carrier is on or beside the defect, and the spin on the Na changes in both steps with no bond between anions made or broken, so its mean needn't be the difference of the mean levels. A carrier counts as spread if under about half of it lies in a sphere of 15 atoms' volume. So small a cell can't hold a shallow, hydrogen-like state. A state with no unpaired electron is spin-restricted. Each method has its own state of each charge, which is the lowest that it found, except that one with a spread carrier has to be 0.7 eV lower to count, and one with a carrier trapped elsewhere 0.5 eV. Charges that weren't tried can be lower, as the film itself can trap further carriers. A bond is any contact within 0.45 Å of the covalent radii's sum that no third atom bridges at over 80°. Formation energies have the Fermi level at the method's own valence edge, and exchange atoms with bcc Na. They leave out what the glass itself gained, where undoing the defect shows a gain. If the Na held all the change, its formal valence would be the charge. An atom's spin or share is that in its Voronoi cell.", "charges_tried": ["+1", "0"], "site": "6 of 6", "place_angstrom": [9.44, 9.04, 1.91], "the_host_cells_atoms_by_number_of_bonds_in_r2scan": {"O": {"1": 6, "2": 59, "3": 3}, "Te": {"3": 7, "4": 23, "5": 4}}, "structure_before_relaxing_made_from_the_r2scan_host": {"lattice_angstrom": [[11.893, 0.335, 0.009], [0.335, 11.0, 0.235], [0.012, 0.231, 12.333]], "positions_angstrom": {"O1": [7.55, 8.55, 1.08], "O2": [6.77, 0.76, 7.57], "O3": [0.49, 6.57, 5.17], "O4": [11.77, 10.83, 11.58], "O5": [7.14, 11.31, 1.65], "O6": [11.79, 1.25, 8.59], "O7": [9.92, 4.62, 5.18], "O8": [5.36, 3.52, 10.26], "O9": [9.12, 1.61, 8.93], "O10": [6.45, 7.18, 3.12], "O11": [2.31, 1.28, 10.06], "O12": [8.0, 2.45, 2.32], "O13": [5.99, 5.73, 5.47], "O14": [1.18, 7.8, 7.3], "O15": [2.62, 2.95, 5.1], "O16": [5.87, 5.89, 0.74], "O17": [2.37, 4.57, 7.22], "O18": [4.67, 8.47, 11.64], "O19": [0.33, 5.23, 8.66], "O20": [9.49, 1.94, 4.45], "O21": [5.15, 10.5, 9.87], "O22": [4.75, 3.03, 7.01], "O23": [12.02, 5.08, 3.08], "O24": [9.6, 10.71, 3.03], "O25": [7.17, 8.66, 9.95], "O26": [8.67, 8.79, 7.75], "O27": [10.53, 3.58, 7.85], "O28": [7.69, 4.19, 4.2], "O29": [2.49, 6.7, 11.8], "O30": [4.27, 6.38, 3.49], "O31": [3.87, 4.59, 1.78], "O32": [3.88, 9.08, 4.12], "O33": [2.95, 2.08, 1.41], "O34": [7.34, 9.42, 3.81], "O35": [8.97, 10.5, 5.77], "O36": [11.97, 7.04, 1.03], "O37": [1.68, 7.37, 3.15], "O38": [3.4, 7.02, 5.8], "O39": [10.39, 8.61, 10.47], "O40": [5.71, 2.93, 1.18], "O41": [11.02, 10.19, 7.47], "O42": [11.5, 9.58, 4.54], "O43": [5.98, 11.1, 5.32], "O44": [7.02, 6.63, 7.92], "O45": [2.05, 9.34, 12.25], "O46": [8.48, 6.97, 4.86], "O47": [4.93, 9.66, 1.68], "O48": [6.75, 1.27, 10.22], "O49": [10.68, 5.1, 12.23], "O50": [0.17, 1.71, 5.9], "O51": [1.97, 10.31, 7.0], "O52": [6.76, 5.85, 10.38], "O53": [2.38, 4.11, 10.01], "O54": [2.14, 0.41, 4.41], "O55": [8.4, 6.03, 1.86], "O56": [5.5, 9.28, 7.5], "O57": [9.94, 6.26, 7.27], "O58": [1.45, 4.14, 0.64], "O59": [4.45, 5.66, 8.64], "O60": [4.56, 1.49, 11.74], "O61": [11.83, 10.4, 1.81], "O62": [11.96, 3.03, 10.88], "O63": [12.06, 2.37, 2.12], "O64": [8.02, 4.12, -0.04], "O65": [9.77, 2.14, 0.13], "O66": [2.4, 10.34, 2.27], "O67": [8.94, 10.88, 11.44], "O68": [3.01, 8.86, 9.11], "Te69": [5.48, 11.16, 7.09], "Te70": [7.69, 6.2, 12.4], "Te71": [3.32, 7.79, 0.53], "Te72": [5.19, 7.44, 4.88], "Te73": [11.39, 11.17, 3.56], "Te74": [8.03, 11.14, 4.19], "Te75": [7.47, 2.13, 0.58], "Te76": [11.85, 6.94, 3.16], "Te77": [4.01, 3.16, 0.29], "Te78": [0.59, 5.75, 12.0], "Te79": [1.16, 2.48, 9.3], "Te80": [8.04, 5.36, 5.77], "Te81": [1.28, 10.76, 0.58], "Te82": [9.39, 3.54, 3.5], "Te83": [11.35, 5.13, 6.92], "Te84": [6.1, 4.81, 8.95], "Te85": [4.83, 1.62, 9.88], "Te86": [1.46, 3.27, 2.43], "Te87": [3.81, 4.18, 5.95], "Te88": [10.31, 9.65, 11.97], "Te89": [1.27, 9.33, 8.45], "Te90": [10.04, 9.01, 6.4], "Te91": [10.11, 3.62, 11.16], "Te92": [8.23, 7.83, 2.92], "Te93": [1.81, 8.01, 5.26], "Te94": [4.98, 8.68, 9.41], "Te95": [2.32, 5.6, 8.85], "Te96": [10.45, 1.68, 7.33], "Te97": [3.95, 10.72, 3.24], "Te98": [8.3, 7.42, 9.07], "Te99": [8.28, 11.15, 9.47], "Te100": [6.38, 9.96, 0.51], "Te101": [1.98, 1.24, 6.09], "Te102": [5.51, 5.2, 2.56], "Na103": [9.44, 9.04, 1.91]}}, "gap_in_hse06_ev": 3.91, "gap_in_r2scan_ev": 3.09, "levels": [{"charges": "+1/0", "above_valence_edge_in_hse06_ev": 3.15, "below_conduction_edge_in_hse06_ev": 0.76, "above_valence_edge_in_r2scan_ev": 2.53, "notes_on_hse06": ["Here a carrier lies mainly on the film's atoms beyond the defect's first neighbours at charge 0, in a trap that the film has anyway or that the defect made."]}], "states_in_hse06": [{"charge": "+1", "unpaired_electrons": 0, "lowest_of_the_charges_tried_at_fermi_levels": "below 3.15 eV", "formation_energy_in_r2scan_ev": -2.84, "correction_included_in_hse06_ev": 0.14, "bonds_of_the_added_Na": "O at 2.25, O at 2.27, O at 2.32, O at 2.41, O at 2.51, O at 2.67 Å", "unpaired_electrons_tried_in_either_method": [0], "starts": {"HSE06": 1, "r²SCAN": 12}, "largest_force_ev_per_angstrom": 0.021, "relaxed_positions_of_atoms_that_moved_over_0.15_angstrom": {"O2": [6.92, 0.8, 7.51], "O3": [0.08, 6.57, 5.76], "O6": [11.91, 1.12, 8.55], "O7": [10.35, 4.98, 4.87], "O9": [9.25, 1.36, 8.99], "O14": [1.5, 7.68, 7.54], "O15": [2.52, 2.92, 5.24], "O18": [4.72, 8.62, 11.49], "O19": [0.31, 5.14, 8.87], "O20": [9.49, 2.14, 4.5], "O21": [5.47, 10.54, 9.83], "O22": [4.67, 3.09, 7.13], "O23": [11.89, 4.76, 2.91], "O25": [7.07, 8.52, 9.83], "O27": [10.5, 3.41, 7.97], "O28": [7.79, 4.39, 4.21], "O29": [2.61, 6.7, 11.61], "O32": [3.77, 8.98, 4.07], "O37": [1.44, 6.57, 3.82], "O41": [11.09, 10.08, 7.34], "O42": [11.59, 9.46, 4.24], "O44": [7.12, 6.64, 7.69], "O46": [8.34, 7.1, 5.01], "O48": [6.8, 1.44, 10.13], "O51": [1.88, 10.18, 6.88], "O52": [6.87, 5.8, 10.2], "O53": [2.44, 3.96, 10.01], "O57": [9.86, 6.08, 7.52], "O63": [12.21, 2.15, 1.95], "O68": [3.09, 9.38, 9.18], "Te69": [5.59, 11.28, 7.08], "Te71": [3.4, 7.78, 0.3], "Te72": [5.05, 7.51, 4.84], "Te76": [11.43, 6.31, 3.88], "Te80": [7.81, 5.53, 5.88], "Te83": [11.33, 5.04, 7.21], "Te93": [1.67, 7.75, 5.49], "Te95": [2.35, 5.55, 9.01], "Te96": [10.5, 1.55, 7.37], "Na103": [12.96, 8.57, 2.34]}}, {"charge": "0", "unpaired_electrons": 1, "carriers": "some trapped elsewhere in the film", "lowest_of_the_charges_tried_at_fermi_levels": "above 3.15 eV", "formation_energy_in_r2scan_ev": -0.3, "bonds_of_the_added_Na": "O at 2.25, O at 2.27, O at 2.34, O at 2.38, O at 2.46, O at 2.67 Å", "atoms_with_most_spin": [{"atom": "Te101", "spin": 0.32, "from_the_added_atom_angstrom": 5.8, "bonds": "O at 1.91, O at 2.04, O at 2.05, O at 2.08 Å"}, {"atom": "Te79", "spin": 0.15, "from_the_added_atom_angstrom": 7.1, "bonds": "O at 1.82, O at 2.03, O at 2.11, O at 2.16 Å"}, {"atom": "O54", "spin": 0.13, "from_the_added_atom_angstrom": 4.1, "bonds": "Te at 1.98, Te at 2.04 Å"}], "other_minima": [{"uncorrected_energy_over_this_in_hse06_ev": 0.11, "unpaired_electrons": 1}], "unpaired_electrons_tried_in_either_method": [1], "starts": {"HSE06": 3, "r²SCAN": 22}, "largest_force_ev_per_angstrom": 0.033, "relaxed_positions_of_atoms_that_moved_over_0.15_angstrom": {"O2": [6.93, 0.74, 7.47], "O3": [0.06, 6.59, 5.75], "O6": [11.83, 1.05, 8.57], "O7": [10.33, 5.01, 4.87], "O9": [9.22, 1.38, 8.92], "O11": [2.28, 1.09, 10.11], "O14": [1.49, 7.64, 7.55], "O15": [2.51, 2.9, 5.26], "O17": [2.32, 4.72, 7.25], "O18": [4.74, 8.56, 11.48], "O19": [0.3, 5.09, 8.87], "O20": [9.5, 2.19, 4.51], "O21": [5.37, 10.54, 9.86], "O22": [4.69, 3.14, 7.09], "O23": [11.92, 4.77, 2.95], "O25": [7.08, 8.55, 9.8], "O27": [10.5, 3.37, 7.88], "O28": [7.78, 4.42, 4.21], "O29": [2.62, 6.67, 11.69], "O32": [3.69, 8.98, 4.1], "O37": [1.45, 6.62, 3.83], "O41": [11.16, 10.02, 7.25], "O42": [11.59, 9.46, 4.18], "O44": [7.12, 6.68, 7.68], "O46": [8.32, 7.11, 5.03], "O48": [6.76, 1.43, 10.09], "O50": [0.21, 1.48, 5.95], "O52": [6.86, 5.83, 10.2], "O53": [2.5, 3.85, 9.92], "O54": [1.99, 0.36, 4.3], "O56": [5.42, 9.44, 7.43], "O57": [9.85, 6.04, 7.53], "O61": [11.81, 10.54, 1.69], "O62": [11.96, 2.85, 10.9], "O63": [12.2, 2.16, 1.96], "O66": [2.36, 10.22, 2.18], "O68": [3.02, 9.2, 9.33], "Te69": [5.55, 11.32, 7.06], "Te71": [3.41, 7.79, 0.33], "Te72": [5.02, 7.55, 4.83], "Te76": [11.44, 6.33, 3.88], "Te79": [1.21, 2.26, 9.22], "Te80": [7.77, 5.55, 5.9], "Te83": [11.33, 5.02, 7.2], "Te93": [1.65, 7.78, 5.5], "Te95": [2.35, 5.48, 9.02], "Te96": [10.52, 1.51, 7.27], "Te97": [3.75, 10.7, 3.33], "Te101": [2.06, 1.09, 6.21], "Na103": [12.92, 8.58, 2.31]}}]}